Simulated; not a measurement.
{"formula": "Ba2Ag2Al3", "space_group": "C2/m", "property": "plasma frequency and Fermi velocity", "method": {"name": "r²SCAN", "program": "The DFT code and BoltzTraP2 26.3.1", "known_error": "In our tests on 28 metals, its plasma frequencies missed the measured ones by 13% in the median and were mostly too high, most of all in the magnets Fe and FeSn, at 1.7 and 2.6 times the measured."}, "notes": ["BoltzTraP2 interpolated the bands from 2360 irreducible k-points. The sums over the Fermi surface are at 300 K, without spin–orbit coupling. The plasma frequency is Drude's, unscreened. All electrons are taken to have one mean free path λ, which isn't calculated. Correlations that make electrons heavier are left out."], "structure": {"cell": {"a": 12.578, "b": 4.555, "c": 7.192, "beta": 101.11}, "sites": [["Ba", "4i", 0.3203, 0, 0.2713], ["Ag", "4i", 0.4217, 0, 0.8144], ["Al", "2a", 0, 0, 0], ["Al", "4i", 0.0579, 0, 0.3681]], "relaxed_in": "r²SCAN", "starting_structure": "a calculated one from the Alexandria database"}, "values": {"plasma_frequency_eV": 3.38, "rms_fermi_velocity_1e5_m_per_s": 4.86, "resistivity_times_mean_free_path_1e-16_ohm_m2": 22.9, "lowest_plasma_frequency_eV": 1.57, "highest_plasma_frequency_eV": 4.06, "resistivity_times_mean_free_path_along_best_axis_1e-16_ohm_m2": 14.6, "resistivity_times_mean_free_path_along_worst_axis_1e-16_ohm_m2": 74.9}, "ground_state": {"method": "r²SCAN", "program": "dft", "energy_above_hull_meV_per_atom": 59, "magnetic_order": "none"}, "notes_on_the_results": {"notes": ["The plasma frequency is 4.06 eV at 5° from the normal to the ab plane, 3.92 along b and 1.57 at 5° from a, with a root mean square of 3.38. On their own k-mesh, these sums have 0.53 states per eV and atom at the Fermi level.", "The resistivity times λ is 14.6 × 10⁻¹⁶ Ω m² at 5° from c, 20.4 along b and 74.9 at 5° from the normal to the bc plane, with a harmonic mean of 22.9."]}, "run_times": {"this_property": ["r²SCAN single point with band energies, 8 runs (7 atoms, 240 k-points): from 8 s (bands at 102 k-points) to 28 s (bands at 1,180 k-points) on 16 vCPUs, summing to 2.3 min.", "BoltzTraP2, band interpolation and Boltzmann transport, 4 runs (7 atoms): from 4 s (4 bands, 102 irreducible k-points) to 31 s (5 bands, 2,360 irreducible k-points) on 4 vCPUs (AMD EPYC), summing to 45 s.", "Together these used 40 vCPU-minutes."]}}